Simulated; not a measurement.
{"film": "amorphous Ga–Zn oxide (Ga:Zn = 1:5)", "defect": "one added H", "method": "Plane-wave PAW DFT in VASP 6.6.1, with the potentials In_d, Ga_d_GW, Zn, O and H, at 450 eV, in a periodic amorphous cell of about 72 metal atoms, made self-consistent at the one k-point (¼, ¼, ¼). Each run begins with a rough one in PBEsol, which in a charged cell gives a BRMIX warning, as it starts from neutral atoms. Every run is a single point at a structure that r²SCAN relaxed in our DFT code, in a cell that a learned potential had quenched. A defect's structure is a minimum from a search about one site. It needn't be the lowest there, nor its charge the stable one. The cell has one defect for about 100 O, and a uniform background cancels any charge. Its O are matched to the perfect film's by the least movement, which also names any vacant site, and a distance from the defect is from the nearest of that site and its H. r²SCAN and LAK are meta-GGAs, and HSE06 is a screened hybrid. A shift is a core electron's binding energy, as XPS sees it, less its element's mean in the perfect cell. An initial-state shift has no hole, and is that of the depth of r²SCAN's 1s level, for the metals too. A shift with the hole comes from the cost in total energy of taking an electron from one atom's O 1s, In 3d, Ga 2p or Zn 2p shell and out of the cell, while the valence electrons relax, without spin, and the atoms and the other core electrons are held. That cost less the 1s level's depth is set against its mean over eight O, or two atoms of that metal, drawn at random from the perfect cell, and the difference is added to the initial-state shift. A defect's cell is aligned with the perfect one on the levels of the half of the atoms that lie furthest from the defect. The atoms described are any hydroxyl's O, the nearest metal to any H on metal and, where electrons are trapped, the nearby metal or pair of metals whose spheres gain most s electrons in r²SCAN. Beside an H, those must also match the metals that hold the electrons in our DFT code. If that leaves no O or no metal, the most changed one is added, which is that within 4 Å whose 1s level the defect moves most, up or down. In, Ga and Zn count as bonded to O within 2.65, 2.35 and 2.5 Å, and to H within 2.45, 2.2 and 2.25, and H to O within 1.3.", "film's_making": "The film is modelled by 7 cubic, periodic and stoichiometric cells of 150 atoms, with no surface and no hydrogen of their own. A learned potential cooled each from a melt, at 30 K/ps from 1,900 to 700 K, at no pressure. Most compositions were cooled more slowly, but those like this one then tend to crystallise. 1 more of this film's cells was dropped for beginning to crystallise. r²SCAN relaxed the cells to zero pressure, though a cube keeps a shear stress of about 1 GPa, and aged them: it put a vacancy (neutral, and +2) or a proton at each O, or a hydride beside each metal atom, relaxed, undid that and relaxed again, and kept any form that was over 0.04 eV lower with no O–O or metal–metal bond. A wider search can still find lower ones. A sputtered or ALD film isn't made so, and its structure may differ.", "known_errors": "An initial-state shift can have the wrong sign beside a defect: in our first 450 or so defects, r²SCAN's hole added 0.4 to 1.0 eV at a hydroxyl, and took 0.3 to 1.0 eV from a metal with trapped electrons, 0.2 ± 0.1 from a hydride's metal and 0.1 ± 0.2 from an O beside a vacancy. Beside a charged defect that was alone, with no free carriers, the shifts would be roughly 0.2 eV higher for each positive charge and lower for each negative one, which can be 100% of them, and that isn't added. The few drawn atoms leave the zero of the shifts with a hole unsure by about 0.04 eV, or 8% of a shift of 0.5 eV. In five defects' cells, a cutoff of 600 eV or four k-points moved r²SCAN's shifts by at most 0.01 eV, or 2% of their mean size. Between gases, such shifts were within about 5% of those of PySCF with all electrons, though each metal had only two or three gases. No larger cell was tried, and no second code has repeated a film.", "lab_check": "Against hydroxyls' measured O 1s shifts in eight crystalline hydroxides and oxyhydroxides, r²SCAN's were 14% (0.16 eV) off on average, mostly too small, which passes our bar of 25%. LAK's and HSE06's were 12% off. In amorphous InGaZnO₄, ZnGa₂O₄ and ZnAl₂O₄, seven separations of O 1s from a metal's line, less the same in that metal's own oxide, were 92% (0.23 eV) off in r²SCAN, which misses that bar, though the sources themselves scatter by 0.1 to 0.3 eV. The shifts of metal–metal bonds in GaSe and InSe had the right sign and were 33% too small, but are too few for a test. No shift at a vacancy or a hydride was checked.", "series": "XPS shifts: added H atoms in amorphous Ga–Zn oxide (Ga:Zn = 1:5)", "cell": {"name": "cell 4, site 96", "atoms_with_no_defect": "Ga12 Zn60 O78", "side_Å": 12.46, "film's_density_g/cm³": 5.27}, "charge": "−1", "hydrogen_is": "H on metal", "atoms_within_4_Å_of_the_defect_or_described_below,_by_their_numbers_in_this_cell,_xyz_in_Å": "H 150: 0.00 0.00 0.00; Zn 54: -1.07 0.07 1.11; Zn 57: 1.05 1.03 -1.39; O 144: 1.64 -0.92 -1.62; O 87: -0.75 1.95 -1.51; Zn 26: 1.66 1.17 1.77; Zn 20: 2.01 -1.96 0.19; O 98: 2.22 -0.68 1.65; O 96: -0.62 -2.64 -1.17; O 83: 2.09 2.09 0.00; Zn 56: -1.74 0.52 -2.42; O 148: 0.09 0.84 2.96; Ga 5: 0.25 -1.74 -2.56; O 81: -2.16 1.70 1.54; O 72: -1.85 -1.09 2.35; Zn 52: -0.63 3.36 -0.05; O 78: -2.93 -0.83 -1.72; O 147: -0.62 -0.51 -3.68; Ga 11: -0.96 2.33 2.81; Ga 9: -2.44 -2.59 -1.52; O 74: -0.01 3.50 1.76; Zn 47: -0.50 -0.82 3.87", "about_this_form": ["This form came from a search for H on metal, which usually isn't the lowest at this charge: in r²SCAN a hydroxyl beside a metal–metal bond is often lower."], "atoms": [{"line": "O 1s of atom 87", "is": "the most changed O within 4 Å", "neighbours_(and_how_many_O_each_metal_has)": "Zn at 1.97 Å (4 O), Zn at 2.03 Å (4 O), Zn at 2.03 Å (4 O), Zn at 2.12 Å (4 O)", "from_the_defect_Å": 2.58, "in_the_perfect_film": "Zn at 1.91 Å (3 O), Zn at 2.02 Å (4 O), Zn at 2.06 Å (4 O), Zn at 2.12 Å (4 O)", "moved_from_there_Å": 1.16, "initial-state_shift_in_r²SCAN_eV": -0.41, "of_which_the_change_from_the_perfect_film_eV": -0.79, "shift_with_the_hole_eV": {"r²SCAN": -0.6, "LAK": -0.61, "HSE06": -0.62}}, {"line": "Zn 2p of atom 54", "is": "the nearest metal to an H on metal", "neighbours": "O at 1.87, 2.00 and 2.31 Å; H at 1.54 Å; nearest metal Ga at 2.82 Å", "from_the_defect_Å": 1.54, "in_the_perfect_film": "O at 1.86, 1.91 and 2.02 Å; nearest metal Ga at 2.92 Å", "moved_from_there_Å": 0.36, "initial-state_shift_in_r²SCAN_eV": 0.54, "of_which_the_change_from_the_perfect_film_eV": -0.14, "shift_with_the_hole_eV": {"r²SCAN": 0.23, "LAK": 0.23, "HSE06": 0.17}}], "other_atoms_within_4_Å": {"columns": "the atom (and its neighbours), its distance from the defect in Å, its initial-state shift in r²SCAN, and the change in that from the perfect film, in eV", "rows": ["Zn 57 (4 O and 1 H, was 4 O) 2.02 0.33 0.15", "O 144 (GaZn3) 2.48 0.54 -0.02", "Zn 26 (4 O) 2.70 -0.08 0.04", "Zn 20 (4 O) 2.81 0.00 0.11", "O 98 (GaZn2) 2.85 -0.41 -0.05", "O 96 (Ga2Zn) 2.95 -0.08 -0.11", "O 83 (Zn4) 2.96 0.26 -0.07", "Zn 56 (4 O) 3.03 0.00 0.09", "O 148 (GaZn3, was GaZn2) 3.08 -0.15 0.07", "Ga 5 (4 O) 3.10 0.22 0.03", "O 81 (Ga2Zn) 3.14 -0.03 0.06", "O 72 (Zn4) 3.19 -0.49 -0.30", "Zn 52 (4 O) 3.42 0.01 -0.25", "O 78 (Ga2Zn) 3.49 -0.33 -0.15", "O 147 (GaZn3) 3.77 0.33 0.09", "Ga 11 (4 O) 3.77 0.16 0.07", "Ga 9 (4 O) 3.87 -0.23 -0.02", "O 74 (GaZn2) 3.92 -0.06 0.02", "Zn 47 (4 O) 3.98 -0.23 0.03"]}, "initial-state_shifts_in_r²SCAN_of_the_cell's_78_O": {"mean_change_from_the_perfect_film_of_the_11_within_4_Å_eV": -0.11, "greatest_eV": {"here": 0.94, "at_the_same_sites_in_the_perfect_film": 0.91}, "number_over_+0.8_eV": {"here": 1, "at_the_same_sites_in_the_perfect_film": 1}}, "rough_addition_to_the_shifts_beside_the_defect_if_it_were_alone,_with_no_background_or_free_carriers,_as_a_point_charge_in_the_film's_calculated_static_permittivity_eV": -0.24, "mean_seconds_for_one_hole_on_16_vCPUs,_with_the_last_two_starting_from_r²SCAN's_orbitals": {"the start in PBEsol": 219, "r²SCAN": 273, "LAK": 336, "HSE06": 2027}, "run_times": ["r²SCAN ground state, with core levels and field gradients, in VASP, 2 runs (150 to 151 atoms): 478 to 489 s each on 16 vCPUs (AMD EPYC, Intel Xeon).", "single points with a core hole in r²SCAN, then LAK, then HSE06, in VASP, 2 runs (151 atoms): 2,728 to 2,986 s each on 16 vCPUs (AMD EPYC).", "LAK ground state, with core levels and field gradients, in VASP (151 atoms): 517 s on 16 vCPUs (AMD EPYC).", "HSE06 ground state, with core levels and field gradients, in VASP (151 atoms): 2,663 s on 16 vCPUs (Intel Xeon)."]}